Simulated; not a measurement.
{"material": "amorphous SiO₂/largely crystalline HfO₂ with an oxide layer of 50% Dy and 50% Nd", "family": "dipole layers between amorphous silica and largely crystalline hafnia", "design": {"dopant": "Dy", "codopant": "Nd", "share": 50}, "added_cations_1e14_per_cm2": {"Dy": 3.63, "Nd": 3.63}, "method": "Learned potentials made this structure. NEP89 quenched the two films, and PET-MAD relaxed them, and then, with every mass set to 25 u, melted the middle of the stack at 5000 K, held it at 3200 K for 4.5 ps, cooled it to 1400 K in 9 ps and then to 100 K, and relaxed it. r²SCAN in our DFT code at 500 eV (PAW, Γ point, dipole correction) then relaxed it for up to 12 steps, towards 0.12 eV/Å. Atoms tagged 0 stayed where the potentials put them, and those tagged 2 moved as one body. The undoped stacks' and crystalline oxides' values were calculated beforehand in our DFT code, with the same PAW files. A threshold shift is the vacuum step of a blank, which is the same stack with a layer of HfO₂, less this stack's. The learned potential is poor for open 4f shells, so it melted Y in place of Dy, and only the DFT relaxation tells the two apart. There Dy is trivalent, with its 4f electrons held in the core, so their levels are left out of the gap. The learned potential is poor for open 4f shells, so it melted La in place of Nd, and only the DFT relaxation tells the two apart. There Nd is trivalent, with its 4f electrons held in the core, so their levels are left out of the gap.", "check_against_measurements": "This method missed its check: for six elements, differences between mean shifts were 0.32 V off, where 0.25 was allowed and predicting no change gives 0.44. That supports a large change's direction, and not its size. The other quantities are unchecked. Measured with Dy alone, in other stacks: about −0.25 V from a 1 nm cap, of which an unknown share reached the interface (Van Elshocht et al., Journal of Vacuum Science and Technology B 27, 209, 2009). No measured shift was compared for Nd.", "limits": "There is no silicon channel, gate metal or fixed charge, and the layer was put at the interface by hand. The potentials have no explicit long-range electrostatics. PET-MAD's energies favour large dipoles more than r²SCAN's do, so it probably exaggerates differences between layers. The slab's free faces can set its gap. The melt's height is fixed by an assumed volume for each oxide, which the added thickness mostly repeats.", "note": "This is one small glass. Its step scatters from glass to glass by 0.6 to 1.2 V, depending on the layer, so only the mean of many is a prediction. A state's shares are as our DFT code divides it among the atoms, and another division would give other shares.", "caution": "Some of these results are doubtful; see the notes after them.", "zero_of_the_shifts": "The blank only adds HfO₂ to HfO₂, which should shift nothing, yet its vacuum step lies 0.26 ± 0.05 V from that of the stack with no layer, for an unknown cause. So the zero of these shifts is unsure by about that much, and those from the blank were mostly more negative than the measured ones.", "threshold_shift_of_all_cells_V": {"mean": -0.592, "standard_error": 0.069, "cells": 128, "mean_from_the_stack_with_no_layer": -0.327}, "r2SCAN": {"vacuum_step_hafnia_less_silica_eV": -1.014, "slab_gap_eV": 4.328, "highest_filled_state_shares": {"O": 0.94, "Si": 0.0, "Hf": 0.02, "Dy": 0.02, "Nd": 0.01}, "lowest_empty_state_shares": {"O": 0.4, "Si": 0.0, "Hf": 0.6, "Dy": 0.0, "Nd": 0.0}, "threshold_shift_V": -0.252, "largest_force_left_eV_per_angstrom": 0.141, "dopants": {"Dy": {"effective_coordination_number": 5.56, "oxygen_bond_angstrom": 2.266, "share_of_its_oxygens_on_Si": 0.24, "share_of_its_oxygens_on_Hf": 0.67}, "Nd": {"effective_coordination_number": 4.73, "oxygen_bond_angstrom": 2.358, "share_of_its_oxygens_on_Si": 0.35, "share_of_its_oxygens_on_Hf": 0.59}}, "Si_O_Si_bridges": 44, "oxygens_on_one_Si": 8, "O_O_bonds": 0}, "structure_from_the_learned_potentials": {"cell_angstrom": [10.5, 10.5, 29.0], "elements": "O O Si O O O O O O Si Si O Si Si Si O O O Si O O O Si O O O Si Si O O Si O O O Si O Si O O Si O O O O O Si O Si O Si Si O O Si Si Si O O O O O Si O O O O Si Si O O O O Hf O O Hf Hf O O Hf O O O Hf O O O O O O O O O Hf O O O Hf Hf O O Hf O Hf O O Hf O Hf O Hf O O O Hf O Hf Hf O O O O O Hf Hf O Hf Hf Hf Hf O O O O O O Hf O O O O Hf O O Dy O O O O Nd Nd Dy Nd O O Dy O O O O Nd O O Dy", "tags": "01111011100000101111101111100001011011100010001001100011011011101101010121122121111122211211222211222111122221212111122222112112111111221122222211111111111111111111", "positions_angstrom": [[4.499, 5.243, 7.919], [1.908, 2.545, 9.679], [6.034, 4.481, 11.77], [8.259, 5.844, 15.01], [3.375, 8.614, 11.829], [5.368, 9.921, 7.749], [5.882, 2.891, 11.639], [10.011, 0.37, 9.741], [10.048, 5.864, 10.517], [0.792, 3.009, 8.57], [7.914, 2.068, 6.295], [8.447, 5.785, 8.429], [2.76, 0.124, 5.555], [0.438, 2.083, 5.785], [8.943, 6.677, 9.717], [2.792, 8.955, 5.142], [4.909, 7.302, 15.835], [9.582, 8.165, 9.294], [7.309, 8.523, 11.599], [7.79, 7.125, 10.875], [0.749, 9.042, 11.227], [0.823, 3.657, 5.4], [4.37, 8.554, 10.546], [6.085, 1.051, 9.773], [8.585, 9.5, 11.311], [8.204, 1.927, 11.067], [1.839, 2.112, 11.257], [3.788, 9.513, 7.943], [1.086, 4.467, 7.851], [6.609, 2.054, 5.29], [2.963, 7.455, 5.972], [4.442, 7.145, 9.795], [4.731, 3.863, 5.665], [6.448, 0.556, 12.459], [4.554, 5.572, 9.51], [4.02, 1.155, 5.136], [3.19, 4.75, 11.987], [2.302, 5.831, 12.771], [5.894, 8.918, 10.911], [8.201, 5.135, 6.972], [9.337, 1.757, 5.542], [6.716, 5.608, 6.403], [0.254, 2.03, 11.649], [8.079, 3.522, 6.999], [2.84, 0.066, 7.174], [6.01, 0.874, 8.165], [5.927, 5.061, 10.249], [5.057, 2.26, 5.823], [9.622, 5.495, 6.201], [9.661, 1.804, 10.456], [6.648, 1.545, 11.22], [3.342, 8.028, 7.45], [1.396, 0.926, 5.095], [5.08, 5.308, 6.39], [2.08, 9.625, 12.046], [8.111, 4.516, 13.981], [7.493, 1.018, 7.486], [2.443, 0.639, 11.548], [7.352, 4.969, 12.585], [1.676, 6.366, 5.989], [3.328, 4.92, 10.366], [6.959, 10.287, 13.834], [9.871, 2.965, 9.351], [4.261, 6.503, 5.592], [3.616, 9.582, 9.542], [7.09, 8.717, 13.223], [0.707, 5.04, 6.339], [9.895, 9.373, 10.344], [0.707, 1.94, 7.367], [2.561, 3.24, 12.192], [5.08, 1.998, 7.436], [8.368, 0.397, 14.408], [8.99, 4.611, 22.366], [5.49, 10.012, 20.202], [7.397, 7.307, 17.782], [3.738, 2.024, 23.472], [7.238, 2.025, 23.474], [0.106, 7.448, 17.936], [5.487, 5.973, 23.847], [1.854, 8.815, 18.277], [1.998, 10.309, 20.138], [7.21, 2.25, 18.27], [5.52, 4.832, 20.26], [9.785, 6.98, 15.899], [0.234, 8.747, 22.09], [8.991, 3.168, 23.896], [3.738, 8.746, 22.087], [3.442, 7.573, 18.052], [0.146, 4.839, 18.148], [3.742, 6.025, 21.888], [7.096, 3.556, 14.755], [10.258, 7.87, 14.186], [7.232, 8.745, 22.089], [8.982, 9.859, 22.373], [7.236, 6.026, 21.888], [8.983, 0.725, 23.846], [1.988, 4.898, 20.171], [0.152, 6.248, 19.698], [5.486, 9.863, 22.376], [7.242, 3.496, 22.08], [1.987, 3.166, 23.89], [0.094, 0.81, 19.816], [8.919, 7.37, 19.883], [5.409, 3.42, 18.68], [0.842, 5.822, 15.376], [0.238, 6.027, 21.887], [5.49, 4.613, 22.365], [5.487, 0.728, 23.853], [0.235, 7.27, 23.476], [8.935, 2.023, 20.003], [3.736, 7.271, 23.476], [9.19, 2.866, 16.62], [8.982, 8.414, 23.901], [5.484, 1.997, 20.073], [9.038, 3.441, 18.569], [1.821, 7.458, 19.91], [7.203, 6.198, 19.674], [0.236, 2.023, 23.47], [1.986, 5.971, 23.843], [3.74, 3.495, 22.078], [1.986, 0.724, 23.843], [0.234, 0.776, 21.887], [1.183, 1.396, 15.24], [7.2, 0.822, 19.756], [7.233, 7.27, 23.477], [9.624, 4.102, 13.636], [2.032, 3.839, 18.374], [1.986, 9.858, 22.371], [8.867, 8.805, 18.349], [3.7, 6.355, 19.708], [5.5, 7.317, 19.618], [7.238, 10.08, 18.106], [3.413, 2.328, 18.664], [8.908, 10.03, 20.208], [3.744, 0.776, 21.889], [1.986, 8.414, 23.899], [3.887, 0.678, 19.782], [0.613, 2.42, 18.781], [7.234, 0.776, 21.89], [0.238, 3.496, 22.076], [5.483, 8.417, 23.905], [1.99, 4.61, 22.365], [8.986, 5.973, 23.845], [5.489, 3.17, 23.891], [5.434, 8.583, 17.739], [7.138, 4.722, 18.211], [9.171, 8.864, 16.328], [3.905, 4.922, 18.259], [5.901, 0.135, 15.035], [6.068, 5.438, 16.142], [0.035, 6.149, 12.641], [0.014, 10.027, 14.948], [3.309, 1.445, 16.164], [4.702, 4.928, 12.62], [2.303, 3.499, 16.442], [0.39, 3.424, 15.406], [1.848, 9.506, 13.618], [8.977, 4.834, 20.184], [3.66, 10.214, 17.969], [0.107, 10.066, 18.273], [2.722, 7.451, 14.912], [1.696, 8.927, 16.25], [5.269, 2.928, 16.658], [7.239, 1.765, 16.068]]}, "structure_after_r2SCAN": {"cell_angstrom": [10.5, 10.5, 29.0], "elements": "O O Si O O O O O O Si Si O Si Si Si O O O Si O O O Si O O O Si Si O O Si O O O Si O Si O O Si O O O O O Si O Si O Si Si O O Si Si Si O O O O O Si O O O O Si Si O O O O Hf O O Hf Hf O O Hf O O O Hf O O O O O O O O O Hf O O O Hf Hf O O Hf O Hf O O Hf O Hf O Hf O O O Hf O Hf Hf O O O O O Hf Hf O Hf Hf Hf Hf O O O O O O Hf O O O O Hf O O Dy O O O O Nd Nd Dy Nd O O Dy O O O O Nd O O Dy", "tags": "01111011100000101111101111100001011011100010001001100011011011101101010121122121111122211211222211222111122221212111122222112112111111221122222211111111111111111111", "positions_angstrom": [[4.499, 5.243, 7.919], [1.852, 2.416, 9.684], [5.811, 4.388, 11.732], [7.98, 5.312, 15.043], [3.406, 8.65, 11.857], [5.368, 9.921, 7.749], [5.729, 2.791, 11.632], [9.832, 0.296, 9.703], [10.158, 5.76, 10.407], [0.792, 3.009, 8.57], [7.914, 2.068, 6.295], [8.447, 5.785, 8.429], [2.76, 0.124, 5.555], [0.438, 2.083, 5.785], [9.033, 6.608, 9.697], [2.792, 8.955, 5.142], [4.317, 6.834, 15.68], [9.603, 8.117, 9.303], [7.261, 8.321, 11.478], [7.844, 6.943, 10.834], [0.739, 9.111, 11.204], [0.823, 3.657, 5.4], [4.316, 8.507, 10.52], [6.008, 1.019, 9.748], [8.551, 9.333, 11.37], [8.093, 1.884, 11.037], [1.731, 1.998, 11.265], [3.788, 9.513, 7.943], [1.086, 4.467, 7.851], [6.609, 2.054, 5.29], [2.963, 7.455, 5.972], [4.176, 7.06, 9.856], [4.731, 3.863, 5.665], [6.272, 0.366, 12.31], [4.413, 5.522, 9.498], [4.02, 1.155, 5.136], [2.974, 4.687, 11.862], [2.041, 5.794, 12.54], [5.913, 8.729, 10.659], [8.201, 5.135, 6.972], [9.337, 1.757, 5.542], [6.716, 5.608, 6.403], [0.137, 1.915, 11.607], [8.079, 3.522, 6.999], [2.84, 0.066, 7.174], [6.01, 0.874, 8.165], [5.775, 5.01, 10.238], [5.057, 2.26, 5.823], [9.622, 5.495, 6.201], [9.546, 1.743, 10.399], [6.54, 1.474, 11.199], [3.342, 8.028, 7.45], [1.396, 0.926, 5.095], [5.08, 5.308, 6.39], [2.033, 9.53, 12.134], [7.697, 4.14, 13.91], [7.493, 1.018, 7.486], [2.381, 0.603, 11.767], [7.097, 4.894, 12.57], [1.676, 6.366, 5.989], [3.183, 4.761, 10.249], [6.53, 9.948, 13.658], [9.848, 2.93, 9.334], [4.261, 6.503, 5.592], [3.591, 9.573, 9.537], [6.794, 8.425, 13.044], [0.707, 5.04, 6.339], [9.854, 9.316, 10.369], [0.707, 1.94, 7.367], [2.332, 3.212, 12.167], [5.08, 1.998, 7.436], [7.883, 0.006, 14.382], [8.202, 3.823, 22.082], [4.682, 9.259, 19.865], [6.562, 6.652, 17.583], [2.951, 1.236, 23.188], [6.451, 1.237, 23.19], [-0.602, 6.746, 17.772], [4.7, 5.185, 23.563], [1.096, 8.079, 18.086], [1.231, 9.547, 19.851], [6.501, 1.592, 18.009], [4.772, 4.067, 19.997], [9.656, 6.456, 15.692], [-0.553, 7.959, 21.806], [8.203, 2.38, 23.612], [2.95, 7.958, 21.803], [2.702, 6.902, 17.881], [-0.552, 4.153, 17.865], [2.954, 5.237, 21.604], [6.518, 3.259, 14.54], [9.896, 7.323, 13.826], [6.445, 7.957, 21.805], [8.195, 9.071, 22.089], [6.448, 5.238, 21.604], [8.196, -0.063, 23.562], [1.207, 4.158, 19.931], [-0.606, 5.502, 19.468], [4.698, 9.075, 22.092], [6.455, 2.708, 21.796], [1.2, 2.378, 23.606], [-0.676, 0.056, 19.533], [8.156, 6.625, 19.599], [4.662, 2.742, 18.37], [0.506, 5.168, 14.95], [-0.549, 5.239, 21.603], [4.703, 3.825, 22.081], [4.699, -0.06, 23.569], [-0.553, 6.482, 23.192], [8.18, 1.268, 19.748], [2.949, 6.483, 23.192], [8.503, 2.279, 16.378], [8.194, 7.626, 23.617], [4.727, 1.255, 19.739], [8.354, 2.714, 18.338], [1.05, 6.732, 19.712], [6.433, 5.476, 19.443], [-0.551, 1.235, 23.186], [1.198, 5.183, 23.559], [2.953, 2.707, 21.794], [1.199, -0.064, 23.559], [-0.554, -0.012, 21.603], [0.522, 0.715, 15.071], [6.449, 0.114, 19.463], [6.445, 6.482, 23.193], [9.104, 3.533, 13.454], [1.305, 3.124, 18.12], [1.198, 9.07, 22.087], [8.093, 8.08, 18.026], [2.924, 5.626, 19.481], [4.732, 6.572, 19.456], [6.504, 9.382, 17.844], [2.673, 1.618, 18.382], [8.151, 9.273, 19.919], [2.956, -0.012, 21.605], [1.198, 7.626, 23.615], [3.112, -0.028, 19.49], [-0.144, 1.717, 18.574], [6.446, -0.012, 21.606], [-0.549, 2.708, 21.792], [4.696, 7.629, 23.621], [1.202, 3.822, 22.081], [8.199, 5.185, 23.561], [4.701, 2.382, 23.607], [4.662, 7.953, 17.671], [6.375, 4.063, 17.936], [8.493, 8.121, 16.029], [3.123, 4.222, 18.047], [5.332, -0.252, 14.704], [5.724, 5.116, 15.963], [-0.272, 5.481, 12.581], [-0.638, 9.407, 14.723], [2.691, 0.814, 15.906], [4.459, 4.843, 12.546], [1.624, 2.816, 16.212], [-0.253, 2.711, 15.19], [1.721, 9.194, 13.67], [8.222, 4.085, 19.915], [2.852, 9.547, 17.632], [-0.642, 9.361, 17.961], [2.326, 7.014, 14.587], [0.801, 7.947, 16.023], [4.539, 2.294, 16.366], [6.525, 1.388, 15.785]]}, "notes_on_the_results": {"known_limit": "Where our DFT code holds a lanthanide's 4f shell in the core, it uses pslibrary's PAW files with an added f projector. That projector was set by agreement with VASP, so a repeat in VASP isn't wholly independent. "}, "run_times": ["melt and quench of 2 cells with the learned potential PET-MAD, 64 runs (164 atoms): 3,372 to 6,911 s each on 4 vCPUs (AMD EPYC).", "r²SCAN relaxation in our DFT code, 128 runs (164 atoms): 130 to 1,704 s each on 16 vCPUs (AMD EPYC, Intel Xeon).", "HSE06 single point in our DFT code, 4 runs (164 atoms): 450 to 790 s each on 16 vCPUs (AMD EPYC)."]}